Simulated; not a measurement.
{"step": "Rh(cod)(Cp)* + O* → Rh(Cp)* + cyclo[CH(O)CH2CH2CHCHCH2CH2CH]*", "abbreviations": {"cod": "1,5-cyclooctadiene, C8H12", "Cp": "cyclopentadienyl, C5H5"}, "face": "Rh(100)", "about": "Part of a network of reactions for the thermal atomic layer deposition of Rh on itself. The slab was cut from the crystal at rev-vdW-DF2's lattice (a = 3.811 Å), and is 7.6 Å thick, with its lowest 60% of atoms held. In rev-vdW-DF2 its surface energy is 14% above that of the lowest face that was tried, (111). In rev-vdW-DF2's tests of this slab with Cl, CO and an adatom, a finer k-mesh than the energies' moved an energy of adsorption by up to 0.01 eV (0.6%), a wider cell (where the site was the same) by 0.007 eV (0.4%), and more held layers by 0.02 eV (1.1%), where the percentages are of those energies' mean size.", "method": "Plane-wave PAW DFT in our DFT code. rev-vdW-DF2 made the structures and vibrations, from starts that learned potentials proposed, and r²SCAN+rVV10, optB88-vdW and RPBE are single points on those structures. optB88-vdW is close kin to rev-vdW-DF2, so their agreement shows little, and RPBE has no dispersion, so it binds large fragments too weakly. A star marks what is adsorbed. Each fragment is alone in its cell on a clean face, where a film that grows is crowded and rough. Energies are electronic, with no zero-point energy unless they say so. The slab is Rh125, with its lowest 75 atoms held, in a cell of 1.82 nm² by 27.5 Å, with a dipole correction. Its k-mesh is 2×2 shifted for structures and 3×3 shifted for energies, which are extrapolated from a Gaussian smearing of 0.2 eV. Each energy had a search for lower electronic states. rev-vdW-DF2's also tested for a magnet, and the other methods have spin only where it found one. Wavenumbers are with the slab held still, so by the reduced mass the stretch of a bond to one of its atoms is too low, by up to about half where that atom is much the lighter. Reactants and products are each at their lowest found, and apart, from runs that aren't among those timed here. For a metal complex that any cycle doses, a whole silane, H2, O2, O3 and N2O, that is only among the forms in which it lands from the gas. Atoms count as bonded within 1.22 times the sum of their covalent radii plus 0.1 Å, and hollows of different stacking aren't told apart.", "search": "The learned potential PET-MAD began 64 scans, and refined the lowest. Another learned potential climbed from 32 copies of the lowest tops. DFT tried 1 of the lowest paths, and a lower one may exist. Moves between sites and conformers are taken to be faster than the step. One calculator jumped between all these structures, which is the likely cause of any warning on its trajectory's energy.", "known_errors": ["Against 15 barriers of small molecules on Ru, Rh, Ir and NiAl, derived from measurements (three are those of functionals that match molecular beams, one of them RPBE), the mean absolute error was 0.41 eV (46% of the mean size) in rev-vdW-DF2, 0.50 (55%) in r²SCAN+rVV10, 0.35 (39%) in optB88-vdW and 0.16 (18%) in RPBE. On average rev-vdW-DF2 put the 7 from the gas 0.56 eV (77%) too low, the 5 splittings on the surface 0.29 eV (31%) too low and the 3 recombinations 0.28 eV (22%) too high. In rev-vdW-DF2, 29 differences between them of over 0.2 eV (0.87 on average) were 58% off, and 86% had the right sign. So rev-vdW-DF2 missed our pass mark (0.2 eV and 25%, with differences under 50% off and 85% right in sign). RPBE met it. Trends between faces are barely tested. No measured case had a halogen, a precursor or a large ligand, or was on Mo or a silicide.", "In all 26 whole reactions that were checked against tabulated enthalpies (of metal halides, carbonyls and RuO₄), all four methods put the way from the gaseous precursor to the film too far uphill, by a mean 1.6 to 1.9 eV a molecule (47% to 57% of the mean size). Their spread doesn't show this error, and how it's shared among the steps is unknown.", "A random 162 steps were searched again on PET-MAD alone, about three times as hard and from another seed. In rev-vdW-DF2 its top was over 0.1 eV lower (about 14% of a typical barrier) in 24, and that much higher in 11. Only 10 of the lower ones were converged saddles that lead to the products, and those were at most 0.5 eV lower.", "As a test of the program alone, VASP made r²SCAN+rVV10 single points on the same structures for 1099 steps of smaller fragments without spin. Its barriers differed from our DFT code's by a mean 0.004 eV (0.6% of their mean size), and by at most 0.03."], "outcome": "On the lowest proposed path DFT couldn't converge this step's saddle, so the barrier is only an estimate, which may be too high or too low. The top is no stationary point: DFT relaxed it with its reacting coordinates held where PET-MAD's path was highest, and with springs on any other bond within the adsorbate that was about to part. Its distances from the slab were held too, as a first relaxation slid away from that point or was otherwise unsound. ", "reaction_energy_eV": {"rev-vdW-DF2": -1.38, "r²SCAN+rVV10": -1.63, "optB88-vdW": -1.34, "RPBE": -0.55, "range": "1.08 eV, 88% of their mean size (0.29 eV without RPBE)", "signs": "agree"}, "in_rev-vdW-DF2": {"apart": {"Rh(cod)(Cp)*": "C to 1 Rh (×4); C to 2 Rh", "O*": "O to 4 Rh", "Rh(Cp)*": "Rh to 4 Rh", "cyclo[CH(O)CH2CH2CHCHCH2CH2CH]*": "O to 2 Rh; C to 2 Rh (×2); H to 1 Rh (×2); C to 1 Rh"}, "at_the_top": {"bonds_to_the_slab_Å": {"O32–Rh(s)": [1.99, 2.0]}, "own_bonds_Å": {"Rh1–C2": 2.27, "Rh1–C4": 2.11, "C2–C4": 1.39, "C4–C6": 1.53, "C6–C9": 1.54, "Rh1–C12": 2.24, "C9–C12": 1.5, "Rh1–C14": 2.25, "C12–C14": 1.41, "C14–C16": 1.51, "C2–C19": 1.5, "C16–C19": 1.54, "Rh1–C24": 2.35, "C22–C24": 1.44, "Rh1–C26": 2.12, "C24–C26": 1.44, "Rh1–C28": 2.42, "C26–C28": 1.43, "C22–C30": 1.4, "C28–C30": 1.43}, "bader_charge_e": -0.42, "bader_charges_e": {"Rh1": 0.56, "C2": -0.07, "C4": -0.05, "C6": 0.05, "C9": 0.06, "C12": -0.06, "C14": -0.1, "C16": 0.04, "C19": 0.02, "C22": -0.05, "C24": -0.11, "C26": -0.08, "C28": -0.1, "C30": -0.06, "O32": -0.84}, "work_function_eV": {"clean": 5.37, "with_it": 4.21}, "d_band_centre_of_the_bonded_atoms_when_clean_eV": -1.69, "largest_move_of_a_slab_atom_Å": 0.13, "wavenumbers_cm-1": "71i 59i 6i 18 35 40 49 86 111 120 129 185 191 198 215 239 263 273 305 320 360 381 441 450 483 529 557 598 672 675 684 748 767 772 775 800 804 814 818 837 849 852 854 876 938 955 965 972 988 1005 1012 1028 1038 1048 1081 1097 1141 1159 1162 1194 1214 1228 1240 1277 1291 1304 1306 1318 1322 1342 1353 1368 1379 1417 1417 1428 1458 1467 1505 2746 2823 2833 2882 2899 2946 2955 2958 2989 3002 3025 3027 3052 3068 3111 3125 3138"}}, "notes": ["Rh(cod)(Cp)* is taken as it lands from the gas, with no full bond from its Rh to the slab. A form with one may be much lower, and may be the one in which it lands on another face.", "Whatever has over nine atoms other than H is in a wider cell than the rest. Each energy is taken against its own cell's clean slab."], "run_times": ["a search for a fragment's poses with the learned potential PET-MAD (156 atoms): 2,037 s on 16 vCPUs (AMD EPYC).", "a search for a step's saddles with the learned potential PET-MAD (157 atoms): 7,920 s on 16 vCPUs (AMD EPYC).", "rev-vdW-DF2 search for a saddle and its ends in our DFT code, with the learned potential PET-MAD choosing the steps (157 atoms): 24,218 s on 16 vCPUs (Intel Xeon).", "rev-vdW-DF2 relaxation of a slab in our DFT code (125 atoms): 209 s on 16 vCPUs (Intel Xeon).", "a run of our DFT code that needed more memory, 2 runs (125 to 157 atoms): 367 to 1,071 s each on 16 vCPUs (Intel Xeon).", "rev-vdW-DF2 single point on a slab in our DFT code, with a search for lower electronic states, 2 runs (125 to 157 atoms): 545 to 957 s each on 32 vCPUs (AMD EPYC, Intel Xeon).", "r²SCAN+rVV10 single point on a slab in our DFT code, with a search for lower electronic states, 2 runs (125 to 157 atoms): 551 to 572 s each on 16 vCPUs (AMD EPYC, Intel Xeon).", "optB88-vdW single point on a slab in our DFT code, with a search for lower electronic states, 2 runs (125 to 157 atoms): 224 to 378 s each on 16 vCPUs (AMD EPYC, Intel Xeon).", "RPBE single point on a slab in our DFT code, with a search for lower electronic states, 2 runs (125 to 157 atoms): 101 to 148 s each on 16 vCPUs (AMD EPYC).", "rev-vdW-DF2 single point on a slab in our DFT code, with a search for lower electronic states (125 atoms): 273 s on 16 vCPUs (Intel Xeon).", "searches for saddles and their ends with a learned potential, and not DFT (157 atoms): 47 s on one shared H100.", "rev-vdW-DF2 relaxation of a held top in our DFT code, with the learned potential PET-MAD choosing the steps (157 atoms): 359 s on 16 vCPUs (AMD EPYC).", "rev-vdW-DF2 force constants of an adsorbate by finite differences in our DFT code, 6 runs (157 atoms): 1,467 to 3,203 s each on 16 vCPUs (AMD EPYC, Intel Xeon)."]}